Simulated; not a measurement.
{"material": "amorphous SiO₂/largely crystalline HfO₂ with an oxide layer of 50% Ga and 50% Li", "family": "dipole layers between amorphous silica and largely crystalline hafnia", "design": {"dopant": "Li", "codopant": "Ga", "share": 50}, "added_cations_1e14_per_cm2": {"Ga": 3.63, "Li": 3.63}, "method": "Learned potentials made this structure. NEP89 quenched the two films, and PET-MAD relaxed them, and then, with every mass set to 25 u, melted the middle of the stack at 5000 K, held it at 3200 K for 4.5 ps, cooled it to 1400 K in 9 ps and then to 100 K, and relaxed it. r²SCAN at 500 eV (PAW, Γ point, dipole correction) then relaxed it for up to 12 steps, towards 0.12 eV/Å. Atoms tagged 0 stayed where the potentials put them, and those tagged 2 moved as one body. The undoped stacks' and crystalline oxides' values were calculated beforehand in the DFT code, with the same PAW files. A threshold shift is the vacuum step of a blank, which is the same stack with a layer of HfO₂, less this stack's.", "check_against_measurements": "This method missed its check: for six elements, differences between mean shifts were 0.32 V off, where 0.25 was allowed and predicting no change gives 0.44. That supports a large change's direction, and not its size. The other quantities are unchecked. No measured shift was compared for Ga. No measured shift was compared for Li.", "limits": "There is no silicon channel, gate metal or fixed charge, and the layer was put at the interface by hand. The potentials have no explicit long-range electrostatics. PET-MAD's energies favour large dipoles more than r²SCAN's do, so it probably exaggerates differences between layers. The slab's free faces can set its gap. The melt's height is fixed by an assumed volume for each oxide, which the added thickness mostly repeats.", "note": "This is one small glass. Its step scatters from glass to glass by 0.6 to 1.2 V, depending on the layer, so only the mean of many is a prediction. A state's shares are as the DFT code divides it among the atoms, and another division would give other shares.", "zero_of_the_shifts": "The blank only adds HfO₂ to HfO₂, which should shift nothing, yet its vacuum step lies 0.26 ± 0.05 V from that of the stack with no layer, for an unknown cause. So the zero of these shifts is unsure by about that much, and those from the blank were mostly more negative than the measured ones.", "threshold_shift_of_all_cells_V": {"mean": -0.603, "standard_error": 0.082, "cells": 127, "mean_from_the_stack_with_no_layer": -0.336}, "r2SCAN": {"vacuum_step_hafnia_less_silica_eV": -2.752, "slab_gap_eV": 3.358, "highest_filled_state_shares": {"O": 0.95, "Si": 0.05, "Hf": 0.0, "Ga": 0.0, "Li": 0.0}, "lowest_empty_state_shares": {"O": 0.4, "Si": 0.01, "Hf": 0.55, "Ga": 0.04, "Li": 0.01}, "threshold_shift_V": 0.856, "largest_force_left_eV_per_angstrom": 0.092, "dopants": {"Ga": {"effective_coordination_number": 4.09, "oxygen_bond_angstrom": 1.854, "share_of_its_oxygens_on_Si": 0.46, "share_of_its_oxygens_on_Hf": 0.62}, "Li": {"effective_coordination_number": 3.22, "oxygen_bond_angstrom": 1.964, "share_of_its_oxygens_on_Si": 0.43, "share_of_its_oxygens_on_Hf": 0.64}}, "Si_O_Si_bridges": 42, "oxygens_on_one_Si": 13, "O_O_bonds": 0}, "structure_from_the_learned_potentials": {"cell_angstrom": [10.5, 10.5, 28.0], "elements": "O O O O Si Si O Si Si Si Si O O Si O O O O Si O O O Si O O O Si Si O Si Si Si Si O O O O Si O O O Si O Si O O O O Si O O O O O O Si Si O Si O O O O O Si O O O O Si O O Hf O O O O O O O O O O O O O O Hf O Hf O Hf O O Hf O O O O O Hf Hf O Hf O O O O O Hf O Hf Hf Hf O Hf O Hf O Hf O O O O O O Hf Hf Hf O Hf O O O Hf Hf Hf O O O O Hf Hf O Ga Li O Li O O O Ga O O Li O Li Ga Ga O", "tags": "1110011010111111010010010010010001010111011110111000001101001110101001011121111211222112221122121211212122222221122212121212111222121121211211121111111111111111", "positions_angstrom": [[0.16, 8.673, 12.481], [0.472, 5.493, 13.627], [2.794, 6.198, 12.803], [1.158, 9.436, 7.263], [10.282, 9.322, 8.07], [10.123, 5.222, 14.998], [3.223, 2.403, 19.037], [3.871, 9.848, 6.578], [1.685, 5.035, 12.655], [7.702, 5.45, 6.529], [3.851, 0.201, 9.468], [7.986, 7.424, 13.288], [1.308, 4.808, 11.126], [2.702, 0.402, 15.303], [6.229, 0.166, 12.827], [3.288, 4.435, 17.234], [6.388, 6.367, 6.33], [1.075, 0.58, 12.08], [8.786, 3.986, 8.922], [4.925, 8.612, 6.408], [10.267, 4.541, 9.131], [4.45, 1.598, 8.899], [5.206, 7.167, 7.091], [9.83, 1.528, 10.711], [5.641, 7.363, 8.656], [8.546, 9.056, 5.49], [3.585, 7.475, 12.205], [4.771, 2.083, 7.386], [7.656, 3.997, 5.795], [1.23, 4.1, 9.651], [1.164, 9.407, 5.652], [3.706, 4.853, 7.986], [9.131, 0.048, 5.893], [4.772, 4.969, 9.224], [3.899, 6.18, 7.05], [8.098, 3.519, 10.288], [9.299, 10.493, 7.522], [8.593, 2.65, 14.163], [7.245, 1.072, 10.569], [4.976, 7.666, 13.064], [9.624, 7.906, 7.609], [0.877, 0.874, 10.346], [3.988, 7.155, 10.671], [8.396, 2.116, 11.039], [5.051, 10.075, 10.442], [0.422, 7.996, 5.244], [2.482, 0.348, 10.231], [5.934, 4.14, 17.008], [5.215, 6.388, 9.877], [3.931, 3.467, 7.154], [6.352, 2.299, 7.254], [4.395, 0.877, 6.343], [0.125, 0.099, 5.186], [2.744, 9.601, 5.393], [8.998, 9.532, 14.484], [1.385, 9.666, 12.818], [9.46, 7.758, 5.973], [1.378, 2.479, 9.752], [7.792, 2.586, 6.6], [8.871, 6.288, 5.753], [6.419, 6.174, 10.917], [7.341, 2.174, 15.11], [8.483, 4.044, 17.225], [8.246, 1.367, 5.61], [6.413, 10.394, 11.265], [8.867, 2.793, 7.811], [1.492, 10.177, 14.435], [2.251, 5.004, 8.685], [7.91, 5.144, 8.135], [3.415, 3.077, 14.157], [3.472, 9.816, 8.166], [0.193, 9.952, 9.558], [4.691, 5.52, 16.091], [0.935, 7.826, 17.382], [1.436, 9.44, 22.811], [8.359, 0.736, 17.07], [8.185, 7.834, 17.309], [9.015, 4.145, 14.501], [5.662, 6.124, 18.359], [6.679, 5.941, 22.814], [3.084, 9.377, 19.081], [4.675, 2.22, 13.749], [1.751, 7.689, 20.994], [9.494, 9.444, 22.762], [9.49, 5.949, 22.769], [8.43, 9.48, 19.208], [8.368, 2.374, 19.15], [5.531, 0.692, 22.383], [4.281, 4.199, 20.801], [8.123, 5.945, 21.292], [2.834, 0.201, 16.948], [4.449, 7.727, 18.701], [4.281, 0.692, 20.796], [7.007, 4.194, 20.998], [7.479, 5.804, 17.352], [7.006, 0.693, 20.998], [3.089, 6.061, 19.189], [4.237, 5.952, 22.759], [5.516, 9.401, 18.443], [2.21, 3.523, 13.122], [5.535, 4.193, 22.386], [4.451, 0.643, 18.481], [7.005, 7.693, 21.0], [4.528, 3.968, 18.765], [1.754, 0.692, 20.994], [9.533, 0.693, 20.808], [9.493, 2.443, 22.763], [6.68, 9.443, 22.814], [1.752, 4.196, 20.988], [2.869, 9.441, 21.278], [4.238, 9.444, 22.751], [9.704, 0.662, 18.702], [5.795, 0.751, 14.646], [0.288, 0.691, 22.389], [9.532, 4.196, 20.809], [5.531, 7.692, 22.387], [5.745, 2.332, 18.906], [0.289, 4.192, 22.39], [6.387, 6.53, 15.671], [0.286, 7.69, 22.392], [0.384, 9.511, 19.23], [1.435, 5.938, 22.812], [3.605, 7.133, 16.795], [1.436, 2.445, 22.805], [2.534, 2.048, 15.167], [0.383, 2.428, 18.45], [7.112, 2.371, 17.345], [2.872, 5.943, 21.281], [8.121, 9.443, 21.29], [4.238, 2.444, 22.75], [9.796, 4.015, 18.764], [6.68, 2.443, 22.81], [3.938, 4.52, 14.647], [7.433, 9.034, 11.368], [8.123, 2.443, 21.289], [9.725, 7.825, 18.748], [2.87, 2.444, 21.276], [5.459, 1.201, 16.744], [8.365, 5.969, 19.151], [9.534, 7.69, 20.808], [0.338, 5.774, 18.795], [1.824, 5.998, 17.491], [7.842, 7.999, 15.259], [4.28, 7.692, 20.798], [8.918, 8.932, 12.636], [1.996, 2.582, 17.422], [4.022, 10.254, 14.707], [0.91, 1.974, 13.344], [9.908, 1.756, 14.523], [8.21, 2.432, 12.624], [0.262, 0.053, 16.959], [1.621, 9.508, 17.841], [0.728, 4.867, 16.165], [6.446, 9.382, 15.385], [7.223, 9.532, 17.743], [9.178, 6.371, 15.635], [4.837, 8.578, 14.771], [6.571, 7.426, 12.153], [9.611, 0.334, 15.608], [2.717, 8.825, 12.436]]}, "structure_after_r2SCAN": {"cell_angstrom": [10.5, 10.5, 28.0], "elements": "O O O O Si Si O Si Si Si Si O O Si O O O O Si O O O Si O O O Si Si O Si Si Si Si O O O O Si O O O Si O Si O O O O Si O O O O O O Si Si O Si O O O O O Si O O O O Si O O Hf O O O O O O O O O O O O O O Hf O Hf O Hf O O Hf O O O O O Hf Hf O Hf O O O O O Hf O Hf Hf Hf O Hf O Hf O Hf O O O O O O Hf Hf Hf O Hf O O O Hf Hf Hf O O O O Hf Hf O Ga Li O Li O O O Ga O O Li O Li Ga Ga O", "tags": "1110011010111111010010010010010001010111011110111000001101001110101001011121111211222112221122121211212122222221122212121212111222121121211211121111111111111111", "positions_angstrom": [[0.061, 8.543, 12.408], [0.362, 5.404, 13.631], [2.722, 6.081, 12.833], [1.158, 9.436, 7.263], [10.282, 9.322, 8.07], [9.974, 5.048, 14.961], [3.015, 2.19, 18.987], [3.871, 9.848, 6.578], [1.584, 4.944, 12.658], [7.702, 5.45, 6.529], [3.85, 0.2, 9.461], [7.888, 7.229, 13.267], [1.258, 4.77, 11.117], [2.549, 0.204, 15.245], [6.225, 0.082, 12.786], [3.094, 4.241, 17.203], [6.388, 6.367, 6.33], [1.054, 0.461, 12.074], [8.786, 3.986, 8.922], [4.925, 8.612, 6.408], [10.258, 4.556, 9.122], [4.45, 1.598, 8.899], [5.206, 7.167, 7.091], [9.851, 1.53, 10.791], [5.641, 7.363, 8.656], [8.546, 9.056, 5.49], [3.502, 7.346, 12.176], [4.771, 2.083, 7.386], [7.656, 3.997, 5.795], [1.216, 4.088, 9.626], [1.164, 9.407, 5.652], [3.706, 4.853, 7.986], [9.131, 0.048, 5.893], [4.793, 4.93, 9.192], [3.899, 6.18, 7.05], [8.094, 3.462, 10.27], [9.299, 10.493, 7.522], [8.422, 2.484, 14.121], [7.287, 0.941, 10.504], [4.881, 7.557, 13.051], [9.624, 7.906, 7.609], [0.877, 0.851, 10.34], [3.939, 7.036, 10.654], [8.369, 2.044, 11.002], [5.039, 10.028, 10.417], [0.422, 7.996, 5.244], [2.494, 0.372, 10.242], [5.746, 3.946, 16.996], [5.209, 6.348, 9.845], [3.931, 3.467, 7.154], [6.352, 2.299, 7.254], [4.395, 0.877, 6.343], [0.125, 0.099, 5.186], [2.744, 9.601, 5.393], [8.875, 9.304, 14.481], [1.288, 9.521, 12.764], [9.46, 7.758, 5.973], [1.338, 2.465, 9.719], [7.792, 2.586, 6.6], [8.871, 6.288, 5.753], [6.393, 6.1, 10.891], [7.155, 2.038, 15.068], [8.294, 3.835, 17.173], [8.246, 1.367, 5.61], [6.414, 10.302, 11.218], [8.867, 2.793, 7.811], [1.346, 9.958, 14.409], [2.251, 5.004, 8.685], [7.91, 5.144, 8.135], [3.247, 2.882, 14.1], [3.472, 9.816, 8.166], [0.19, 9.959, 9.556], [4.51, 5.328, 16.066], [0.732, 7.619, 17.342], [1.219, 9.219, 22.766], [8.169, 0.546, 17.015], [7.994, 7.629, 17.271], [8.897, 3.969, 14.432], [5.453, 5.936, 18.31], [6.461, 5.72, 22.768], [2.863, 9.165, 19.037], [4.488, 2.008, 13.667], [1.533, 7.468, 20.949], [9.276, 9.224, 22.716], [9.273, 5.728, 22.723], [8.214, 9.274, 19.158], [8.157, 2.168, 19.11], [5.314, 0.471, 22.337], [4.064, 3.978, 20.756], [7.906, 5.724, 21.246], [2.655, -0.009, 16.892], [4.236, 7.52, 18.651], [4.063, 0.471, 20.75], [6.789, 3.973, 20.953], [7.295, 5.6, 17.304], [6.788, 0.472, 20.952], [2.873, 5.855, 19.153], [4.019, 5.731, 22.714], [5.305, 9.198, 18.409], [2.036, 3.401, 13.116], [5.318, 3.972, 22.34], [4.255, 0.436, 18.416], [6.788, 7.472, 20.955], [4.325, 3.748, 18.72], [1.537, 0.471, 20.948], [9.316, 0.472, 20.762], [9.275, 2.222, 22.717], [6.462, 9.222, 22.768], [1.534, 3.975, 20.943], [2.651, 9.22, 21.232], [4.02, 9.223, 22.705], [9.497, 0.455, 18.659], [5.639, 0.579, 14.574], [0.071, 0.47, 22.343], [9.315, 3.975, 20.763], [5.313, 7.472, 22.341], [5.54, 2.115, 18.871], [0.072, 3.971, 22.344], [6.201, 6.33, 15.636], [0.069, 7.469, 22.347], [0.178, 9.303, 19.188], [1.218, 5.717, 22.767], [3.404, 6.944, 16.761], [1.218, 2.224, 22.76], [2.374, 1.85, 15.115], [0.178, 2.224, 18.43], [6.915, 2.174, 17.301], [2.654, 5.722, 21.235], [7.904, 9.222, 21.244], [4.021, 2.223, 22.704], [9.588, 3.807, 18.718], [6.462, 2.222, 22.764], [3.814, 4.292, 14.632], [7.379, 8.911, 11.368], [7.906, 2.222, 21.243], [9.524, 7.626, 18.704], [2.653, 2.224, 21.23], [5.272, 1.01, 16.693], [8.158, 5.743, 19.112], [9.316, 7.469, 20.762], [0.14, 5.558, 18.752], [1.623, 5.799, 17.45], [7.666, 7.796, 15.214], [4.063, 7.471, 20.752], [8.83, 8.738, 12.635], [1.796, 2.377, 17.37], [3.88, 10.073, 14.657], [0.696, 1.855, 13.274], [9.715, 1.559, 14.486], [8.06, 2.318, 12.58], [0.072, -0.143, 16.94], [1.418, 9.304, 17.782], [0.555, 4.648, 16.132], [6.292, 9.199, 15.338], [7.012, 9.32, 17.673], [9.006, 6.16, 15.632], [4.661, 8.393, 14.779], [6.469, 7.336, 12.138], [9.445, 0.141, 15.568], [2.618, 8.685, 12.374]]}, "run_times": ["melt and quench of 2 cells with the learned potential PET-MAD, 64 runs (160 atoms): 3,092 to 6,317 s each on 4 vCPUs (AMD EPYC, Intel Xeon).", "r²SCAN relaxation, 128 runs (160 atoms): 94 to 675 s each on 16 vCPUs (AMD EPYC, Intel Xeon).", "HSE06 single point, 4 runs (160 atoms): 408 to 799 s each on 16 vCPUs (AMD EPYC, Intel Xeon)."]}